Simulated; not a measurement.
{"formula": "Na2AuP", "space_group": "Cmcm", "property": "band gap under pressure", "method": {"name": "r²SCAN, from cells of slightly less and more volume with the shape and atoms relaxed, at 0 K", "program": "dft", "known_error": "In our tests of r²SCAN on nine mostly stiff crystals without moments, the gap's dE/d ln V was on average 1.0 eV from the measured one and its dE/dP 7 meV per GPa, though a soft crystal's error per GPa can be many times that."}, "notes": ["The slopes leave out spin–orbit coupling, which can change them.", "The remaining notes are on the crystal's structure and ground state.", "With spin–orbit coupling a gap in r²SCAN is usually too narrow, so it needn't be nearer the real one than the gap without."], "caution": "Some of these results are doubtful; see the notes after them.", "structure": {"cell": {"a": 8.644, "b": 6.858, "c": 5.755}, "sites": [["Na", "8g", 0.1785, 0.3526, 0.25], ["Au", "4a", 0, 0, 0], ["P", "4c", 0, 0.7194, 0.25]], "relaxed_in": "r²SCAN", "starting_structure": "a calculated one, made by putting other elements into a structure from the Materials Project or the Crystallography Open Database and relaxing it with the learned potential PET-OMat"}, "values": {"gap_slope_with_pressure_meV_per_GPa": -11.4, "gap_slope_with_log_volume_eV": 0.4, "least_direct_gap_slope_with_log_volume_eV": 0.02, "hydrostatic_bulk_modulus_GPa": 34.9}, "ground_state": {"method": "r²SCAN", "program": "dft", "energy_above_hull_meV_per_atom": 0, "band_gap_eV": 0.51, "band_gap_with_spin_orbit_eV": 0.4, "magnetic_order": "none"}, "notes_on_the_results": {"notes": ["With 2% less and more volume (steps of 0.02 in ln V), and the shape and atoms relaxed, the pressure changes by +0.74 and −0.66 GPa, which is a bulk modulus of 34.9 GPa. Each 1% of volume changes a by 0.40%, b by 0.12% and c by 0.48%.", "The r²SCAN gap changes by −8 meV when squeezed and by +8 meV when stretched, so dE/d ln V is 0.40 eV and dE/dP is −11.4 meV per GPa.", "The least direct gap changes by 0 meV when squeezed and by +1 meV when stretched, so its dE/d ln V is 0.02 eV and its dE/dP is −0.6 meV per GPa.", "A slope of under 1 eV in the volume is within the method's error, so even its sign is unsure.", "The remaining notes are on the crystal's structure and ground state.", "At its size, the gap in r²SCAN is typically 20 to 40% too narrow, by our tests, and can be under half the real one."]}, "run_times": {"this_property": ["r²SCAN relaxation in a fixed cell, 8 runs (8 atoms, 240 k-points): from 3 s (1 step) to 24 s (3 steps) on 16 vCPUs, summing to 69 s.", "r²SCAN single point with band energies, 3 runs (8 atoms, 144 k-points, bands at 32 k-points): 5 to 9 s each on 4 vCPUs, summing to 19 s.", "Together these used 20 vCPU-minutes."]}}